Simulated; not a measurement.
{"formula": "BaMnAsF", "space_group": "P4/nmm", "property": "altermagnetism and spin splitting", "method": {"name": "r²SCAN", "program": "dft", "known_error": "Its classing of a given order agreed with a second analysis for all 137 antiferromagnets in our tests, so it is as sure as the calculated order and structure."}, "notes": ["These values belong to the calculated collinear order, which may well not be the real one, and another order would have others.", "In the calculated order, spins are opposed in all of the Mn–Mn pairs at 3.02 Å and in none at 4.27 Å. The real crystal's pattern can be another.", "The remaining notes are on the crystal's structure and ground state.", "r²SCAN can choose the wrong magnetic order, or give one to a crystal that really has none."], "caution": "The crystal's structure or ground state is in some doubt; see the notes after the results.", "structure": {"origin_choice": 2, "cell": {"a": 4.267, "c": 9.604}, "sites": [["Ba", "2c", 0.25, 0.25, 0.3391], ["Mn", "2a", 0.75, 0.25, 0], ["As", "2c", 0.25, 0.25, 0.8492], ["F", "2b", 0.75, 0.25, 0.5]], "relaxed_in": "r²SCAN", "starting_structure": "a calculated one from the Open Quantum Materials Database"}, "values": {"is_altermagnet": false, "largest_spin_moment_within_a_sphere_μB": 4.02}, "measured": ["Measured: ordered moment 3.65 μB (tetragonal ZrCuSiAs-type, for Mn, 4 K, neutron powder diffraction)."], "ground_state": {"method": "r²SCAN", "program": "dft", "energy_above_hull_meV_per_atom": 0, "magnetic_order": "antiferromagnetic"}, "notes_on_the_results": {"notes": ["It isn't an altermagnet, since an inversion takes one spin's atoms to the other's, which makes the two spins' bands the same at every k-point. None of the orders that were searched is one.", "The remaining notes are on the crystal's structure and ground state.", "Without a U, the gap in r²SCAN of a compound with moments on an open d shell can be several times too narrow."]}}